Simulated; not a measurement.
{"formula": "CeRh3", "space_group": "Pm-3m", "property": "electric field gradients and quadrupole couplings", "method": {"name": "r²SCAN", "program": "dft", "known_error": "In our tests on 74 crystals, 83 quadrupole couplings of various elements lay typically 10% from the measured ones, and within 25% four times in five, though small ones can be far off."}, "notes": ["The gradients are for atoms at rest. Vzz is the tensor's principal value of largest size.", "Spin–orbit coupling is left out, which can move the gradients at and beside Ce. In our tests it moved some heavy elements' by next to nothing, and Bi's in Bi₂Se₃ by over half.", "The remaining notes are on the crystal's structure and ground state.", "r²SCAN leaves the 4f electron of trivalent Ce at the Fermi level, which can make an insulator a metal. A partly filled 4f shell has several states in r²SCAN, and a calculation can end in one that is up to 0.1 eV per atom above the lowest."], "caution": "The crystal's structure or ground state is in some doubt; see the notes after the results.", "values": {"sites": {"Ce": {"Vzz_1e21_V_per_m2": 0.0}, "Rh": {"Vzz_1e21_V_per_m2": -9.34, "asymmetry": 0.0, "Vzz_axis": "along ⟨100⟩"}}}, "structure": {"cell": {"a": 4.032}, "sites": [["Ce", "1a", 0, 0, 0], ["Rh", "3c", 0, 0.5, 0.5]], "relaxed_in": "r²SCAN", "starting_structure": "a measured one from the Crystallography Open Database"}, "ground_state": {"method": "r²SCAN", "program": "dft", "energy_above_hull_meV_per_atom": 0, "magnetic_order": "none"}, "notes_on_the_results": {"notes": ["Among the atoms of Rh, Vzz lies along 3 different directions.", "By Löwdin's projections, Rh's d orbitals hold 8.25 electrons, and dxy + dx²−y² − (dxz + dyz)/2 − dz² is +0.07, with z along the axis of Vzz. These counts move charge from anions to cations, so they compare only between sites with like neighbours, and to about 0.03 electron. A positive imbalance makes Vzz more positive, but uneven p orbitals, which aren't counted, often outweigh it.", "The remaining notes are on the crystal's structure and ground state.", "Learned potentials relaxed some other structures of this formula and put them higher, and DFT didn't calculate them, so one may still be lower."]}, "run_times": {"this_property": ["r²SCAN single point with electric field gradients, 2 runs (4 atoms): 32 s (6,912 k-points) and 55 s (16,384 k-points) on 4 vCPUs (AMD EPYC).", "r²SCAN single point (4 atoms, 3,456 k-points): 22 s on 4 vCPUs (AMD EPYC).", "Together these used 7.3 vCPU-minutes."]}}